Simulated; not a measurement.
{"formula": "PbTe", "space_group": "Fm-3m", "property": "sound speeds, the Debye temperature, and rough estimates of the thermal conductivity", "method": {"name": "Christoffel's equation for sound, starting from the crystal as relaxed in vdW-DF-cx", "program": "VASP 6.6.1", "run_in": "vdW-DF-cx", "by_quantity": ["Debye temperature, longitudinal speed of sound, transverse speed of sound: vdW-DF-cx, from the elastic constants"], "in_general": "The elastic constants, from strained cells in the ground state's own method, give the speeds and the Debye temperature. Cahill's model gives the conductivity of a glass, and Slack's formula a rough one for the crystal, with no scattering calculated and the anharmonicity guessed from Poisson's ratio. In our test on 51 measured crystals, with r²SCAN's elastic constants, Slack's was typically off by a factor of 2.6, either way. The ground state's own program gives the stresses. Our own scripts fit the elastic constants to them, and apply the published formulas."}, "structure": {"cell": {"a": 6.465}, "sites": [["Pb", "4a", 0, 0, 0], ["Te", "4b", 0.5, 0.5, 0.5]], "relaxed_in": "vdW-DF-cx", "starting_structure": "a measured one from the Crystallography Open Database"}, "values": {"longitudinal_sound_speed_of_a_polycrystal_in_km/s": 3.11, "shear_sound_speed_of_a_polycrystal_in_km/s": 1.8, "Debye_mean_of_the_sound_speeds_in_km/s": 1.87, "highest_sound_speed_in_any_direction_in_km/s": 3.92, "lowest_sound_speed_in_any_direction_in_km/s": 1.3, "acoustic_impedance_of_a_polycrystal_in_MRayl": 25.6, "Debye_temperature_from_the_elastic_constants_in_K": 172, "least_lattice_thermal_conductivity_at_300_K_by_Cahill's_model_in_W/(m_K)": 0.35, "lattice_thermal_conductivity_at_300_K_by_Slack's_formula_in_W/(m_K)": 8.3}, "notes_on_the_results": {"notes": ["Sound, from the elastic constants by VASP's vdW-DF-cx: in a polycrystal 3.11 km/s lengthwise and 1.80 in shear, from a bulk modulus of 44.1 GPa, a shear modulus of 26.5 GPa and a density of 8.23 g/cm³. Its acoustic impedance is 25.6 MRayl.", "The three waves' speeds in km/s are 3.92, 1.30 and 1.30 along a. Over all directions they range from 1.30 to 3.92.", "Debye temperature: 172 K, from a mean speed of 1.87 km/s, which is over the single crystal's directions and weights the slowest waves most.", "Cahill's model gives 0.35 W/(m K) at 300 K for the conductivity that its lattice would have as a glass, which is roughly the least that it could have.", "Slack's formula gives 8.3 W/(m K) at 300 K, for 2 atoms in the primitive cell and a Grüneisen parameter of 1.50, which is only guessed from Poisson's ratio, 0.25. No scattering of phonons was calculated."]}, "run_times": {"this_calculation": ["The learned potential PET-OMat, finite-difference Hessian to precondition DFT's relaxation, 2 runs (2 atoms): 1 s each on 4 vCPUs (Intel Xeon).", "VASP, vdW-DF-cx relaxation in a fixed cell for the elastic constants, 2 runs (2 atoms, 9×9×9 k-mesh, 1 step): 37 to 42 s each on 16 vCPUs (AMD EPYC).", "Together these used 21 vCPU-minutes."]}}